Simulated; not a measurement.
{"formula": "CaPd4SnP2", "space_group": "P4/mmm", "property": "Mössbauer parameters", "of": {"nucleus": "119Sn"}, "method": {"name": "r²SCAN", "program": "dft", "known_error": "In our tests its isomer shifts missed 27 measured ones by 0.12 mm/s on average, and its splittings were typically a quarter off, and too large for tin(II)."}, "notes": ["The parameters are for atoms at rest. Velocities are for the γ ray of 23.87 keV. The splitting has the sign of eQVzz, for the excited level's tabulated quadrupole moment Q of −132 mb (Stone, IAEA, INDC(NDS)-0833, 2021).", "The isomer shift is against CaSnO₃ or SnO₂, from the density at the nucleus by a straight line that is fitted to the measured shifts of 27 sites. How well it ranks similar crystals hasn't been tested.", "Spin–orbit coupling is left out, which can move the gradients at and beside Sn. In our tests it moved some heavy elements' by next to nothing, and Bi's in Bi₂Se₃ by over half."], "structure": {"cell": {"a": 4.246, "c": 7.847}, "sites": [["Ca", "1a", 0, 0, 0], ["Pd", "4i", 0, 0.5, 0.2889], ["Sn", "1b", 0, 0, 0.5], ["P", "2h", 0.5, 0.5, 0.1408]], "relaxed_in": "r²SCAN", "starting_structure": "a calculated one from the Alexandria database"}, "values": {"sites": {"Sn": {"isomer_shift_mm_per_s": 1.74, "quadrupole_splitting_mm_per_s": -0.15, "Vzz_1e21_V_per_m2": 1.87, "asymmetry": 0, "Vzz_axis": "along c"}}}, "ground_state": {"method": "r²SCAN", "program": "dft", "energy_above_hull_meV_per_atom": 36, "magnetic_order": "none"}, "notes_on_the_results": {"notes": ["By Löwdin's projections, Sn's valence shell holds 1.44 s and 2.73 p electrons, of which the p orbital along the axis of Vzz holds 0.88 electrons, and the two across it 0.92 each on average. These counts move charge from anions to cations, so they compare only between sites with like neighbours, and to about 0.03 electron. In our tests an imbalance of under 0.2 electron followed the gradient poorly. In a few test crystals an s electron was worth about +3.6 mm/s of shift, and a p electron −0.4."]}, "run_times": {"this_property": ["r²SCAN single point with electric field gradients (8 atoms, 2,744 k-points): 11 s on 16 vCPUs (AMD EPYC).", "r²SCAN single point with electric field gradients (8 atoms, 1,280 k-points): 23 s on 4 vCPUs (AMD EPYC).", "r²SCAN single point (8 atoms, 640 k-points): 13 s on 4 vCPUs (AMD EPYC).", "Together these used 5.3 vCPU-minutes."]}}